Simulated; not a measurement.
{"formula": "Ag2HgSiTeSe3", "space_group": "Cm", "property": "effective masses", "method": {"name": "r²SCAN+rVV10 without spin–orbit coupling or phonons, as the bare bands' conductivity masses, averaged over each edge's carriers at 300 K", "program": "The DFT code and BoltzTraP2 26.3.1"}, "notes": ["A carrier's mass is the harmonic mean over directions.", "The distance to the next band is the least at one k-point, among the states within 0.1 eV of the edge.", "Coordinates of k are in the reciprocal axes of the conventional cell.", "The remaining notes are on the crystal's structure and ground state.", "The ground state's two gaps alone don't show whether spin–orbit coupling has inverted the bands.", "r²SCAN+rVV10 puts Cu's and Ag's filled d levels too high, so such a compound's gap is typically 0.6 to 1.1 eV too narrow, and can close."], "caution": "Some of these results are doubtful; see the notes after them.", "structure": {"cell": {"a": 8.509, "b": 8.257, "c": 7.28, "beta": 124.3}, "sites": [["Ag", "4b", 0, 0.2204, 0], ["Hg", "2a", 0.4356, 0, 0.49], ["Si", "2a", 0.9456, 0, 0.4788], ["Te", "2a", 0.3037, 0, 0.7593], ["Se", "2a", 0.8285, 0, 0.6919], ["Se", "4b", 0.3621, 0.2785, 0.2512]], "relaxed_in": "r²SCAN+rVV10", "starting_structure": "a calculated one from the Open Quantum Materials Database"}, "values": {"electron_mass_mₑ": 0.12, "electron_masses_by_direction_mₑ": {"along b": 0.095, "at 18° from the normal to the bc plane": 0.14, "at 18° from c": 0.15}, "electron_density_of_states_mass_mₑ": 0.11, "effective_density_of_conduction_states_at_300_K_per_cm3": 9.4e+17, "conduction_bottom_at": "Γ", "distance_to_the_next_conduction_band_eV": 1.7, "hole_mass_mₑ": 0.79, "hole_masses_by_direction_mₑ": {"along b": 0.36, "at 25° from the normal to the bc plane": 1.7, "at 25° from c": 2.3}, "hole_density_of_states_mass_mₑ": 1.8, "effective_density_of_valence_states_at_300_K_per_cm3": 6.1e+19, "valence_top_at": "near k = (0.85, 0, −0.27)", "distance_to_the_next_valence_band_eV": 0.25}, "ground_state": {"method": "r²SCAN+rVV10", "program": "dft", "energy_above_hull_meV_per_atom": 51, "magnetic_order": "none"}, "notes_on_the_results": {"notes": ["The gap of these bands, 0.30 eV, is well under HSE06's with spin–orbit coupling, 0.79, so a light band's mass is probably too light.", "The remaining notes are on the crystal's structure and ground state.", "The crystal's relaxation moved far from the starting structure."], "on_the_method": {"known_error": "These bands' gap is far from HSE06's, which our tests don't cover, and a light band's mass can then be off by a factor of two or more."}}, "run_times": {"this_property": ["r²SCAN+rVV10 single point with band energies, 5 runs (8 atoms, 120 k-points): from 13 s (bands at 72 k-points) to 29 s (bands at 320 k-points) on 16 vCPUs (AMD EPYC), summing to 1.9 min.", "r²SCAN+rVV10 single point with band energies, 2 runs (8 atoms, 120 k-points): 26 s (bands at 5 k-points) and 26 s (bands at 1 k-point) on 4 vCPUs (AMD EPYC).", "BoltzTraP2, band interpolation and Boltzmann transport (8 atoms, 3 bands, 603 irreducible k-points): 25 s on 4 vCPUs (AMD EPYC).", "Together these used 35 vCPU-minutes."]}}